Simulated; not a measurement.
{"formula": "Ag2WO4", "space_group": "Pnnm", "property": "relaxed structure and formation energy", "method": {"name": "r²SCAN", "program": "our DFT code", "known_error": "On oxides and halides in our tests, it missed measured formation enthalpies by 0.07 eV per atom and volumes by 1% on average. Its competing phases and elements may have used any of our builds. Put on one zero, their energies agreed within 0.13 meV per atom in nine of ten, but about one magnetic run in fifty ended in another state."}, "notes": ["The values with spin–orbit coupling rest on a further run, with no atom moved. All the others leave it out. In our tests on six compounds, our DFT code and VASP differed by 0.01 eV per atom on average in the coupling's effect on the formation energy.", "The hull is built from a list of measured and predicted phases of these elements, in the same method. Most of those were relaxed by a learned potential and then loosely by DFT, which in a few left the potential's cell as it was.", "In our tests the cohesive energies of 22 transition metals missed by 0.4 eV per atom on average, and a compound carries its elements' errors in proportion.", "A label such as Ag1 counts that element's sites, in the structure's order.", "The formation energy is relative to fcc Ag, bcc W and O₂ molecules.", "r²SCAN puts Cu's and Ag's filled d levels too high, so such a compound's gap is typically 0.8 to 1.5 eV too narrow, and can close."], "values": {"formation_energy_eV_per_atom": -1.41, "energy_above_hull_meV_per_atom": 0, "cohesive_energy_eV_per_atom": 4.99, "band_gap_eV": 1.87, "gap_is_direct": false, "least_direct_gap_eV": 1.89, "density_g_per_cm3": 8.12, "volume_Å3_per_atom": 13.54, "magnetic_order": "none", "formation_energy_with_spin_orbit_eV_per_atom": -1.4, "band_gap_with_spin_orbit_eV": 1.81, "least_direct_gap_with_spin_orbit_eV": 1.81, "dimensions_of_bonding": 3, "is_polar": false, "nearest_neighbours_Å": {"W–O": 1.78, "Ag–O": 2.14}, "neighbours": {"Ag1 and Ag2": "6 O (2 at 2.14 to 2.26 and 4 at 2.91 to 2.98 Å, the nearest two 180° apart) and 4 Ag at 3.08 to 3.15 Å [more O from 3.49 Å]", "Ag3": "4 O (2 at 2.16 and 2 at 2.45 Å, the nearest two 150° apart) and 2 Ag at 2.96 Å [AgO₄, with angles of 89, 106, 118 and 150°]", "Ag4": "6 O (3 at 2.23 to 2.51 and 3 at 2.84 to 3.15 Å) and 3 Ag (1 at 2.96, 1 at 3.08 and 1 at 3.15 Å) [2 more O at 3.26 to 3.28 Å]", "W1": "6 O (2 at 1.78, 2 at 1.91 and 2 at 2.18 Å) [WO₆ octahedron, uneven bonds, angles 74 to 102°]", "W2": "6 O (3 at 1.79 to 1.80 and 3 at 2.12 to 2.13 Å) [WO₆ octahedron, uneven bonds, angles 73 to 104°]", "O1": "1 W at 1.79 Å and 3 Ag (1 at 2.14 and 2 at 2.91 Å)", "O2": "3 W (1 at 2.13 and 2 at 2.18 Å) and 1 Ag at 2.26 Å", "O3": "2 W at 1.91 and 2.12 Å and 2 Ag at 2.25 and 2.91 Å", "O4": "1 W at 1.80 Å and 3 Ag (1 at 2.23, 1 at 2.45 and 1 at 2.98 Å)", "O5": "1 W at 1.78 Å and 3 Ag (1 at 2.16, 1 at 2.51 and 1 at 2.84 Å)"}, "shortest_distances_of_other_pairs_Å": {"W–W": 3.28, "Ag–W": 3.5}, "lowest_mixture_of_other_formulas": [{"formula": "Ag2W2O7", "space_group": "P-1", "share_of_atoms": 0.786, "formation_energy_eV_per_atom": -1.746, "structure_is_from": "the Materials Project"}, {"formula": "Ag2O", "space_group": "Pn-3m", "share_of_atoms": 0.214, "formation_energy_eV_per_atom": -0.148, "structure_is_from": "the Materials Project"}], "energy_above_that_mixture_meV_per_atom": -7}, "measured": ["Measured on Ag2WO4 (Fd-3m): band gap 3.21 eV (powder, diffuse reflectance).", "Measured on Ag2WO4 (high-temperature, Pnn2): density 7.88 g/cm³.", "Measured on Ag2WO4 (phase not stated): formation enthalpy -221.2 kcal/mol, or -1.37 eV/atom (298 K).", "Measured on Ag2WO4 (phase not stated): formation enthalpy -965.71 kJ/mol.", "Measured on Ag2WO4 (phase not stated): formation enthalpy -1.37 eV/atom (298 K).", "Measured on Ag2WO4 (β): optical gap 2.93 eV (powder, UV-vis diffuse reflectance)."], "structure": {"cell": {"a": 6.169, "b": 10.136, "c": 12.125}, "sites": [["Ag", "2a", 0, 0, 0], ["Ag", "2c", 0, 0.5, 0], ["Ag", "4e", 0, 0, 0.2818], ["Ag", "8h", 0.0117, 0.2456, 0.1491], ["W", "4f", 0, 0.5, 0.3558], ["W", "4g", 0.4858, 0.7262, 0], ["O", "4g", 0.2961, 0.3896, 0], ["O", "4g", 0.3391, 0.916, 0], ["O", "8h", 0.1655, 0.6535, 0.3896], ["O", "8h", 0.1823, 0.1748, 0.3867], ["O", "8h", 0.1857, 0.4228, 0.2637]], "relaxed_in": "r²SCAN", "before_relaxation": {"source": "a calculated one from the Materials Project", "space_group": "Pnn2", "cell": {"a": 5.95, "b": 11.164, "c": 12.305}, "sites": [["Ag", "2a", 0, 0, 0], ["Ag", "2a", 0, 0, 0.3267], ["Ag", "2a", 0, 0, 0.6621], ["Ag", "2b", 0, 0.5, 0.3111], ["Ag", "4c", 0.0132, 0.2458, 0.1433], ["Ag", "4c", 0.0204, 0.2378, 0.4981], ["W", "2b", 0, 0.5, 0.6748], ["W", "2b", 0, 0.5, 0.964], ["W", "4c", 0.0359, 0.2494, 0.8216], ["O", "4c", 0.1276, 0.8109, 0.9366], ["O", "4c", 0.1354, 0.8114, 0.7086], ["O", "4c", 0.1497, 0.5872, 0.8205], ["O", "4c", 0.1858, 0.5795, 0.5821], ["O", "4c", 0.1921, 0.5751, 0.0567], ["O", "4c", 0.1985, 0.3666, 0.709], ["O", "4c", 0.2005, 0.3657, 0.9319], ["O", "4c", 0.2111, 0.6539, 0.3179]]}}, "notes_on_the_results": {"notes": ["DFT reaches this structure both by itself and after a learned potential has taken the relaxation's first steps. No distortion of lower symmetry was looked for, except any that an order of spins or orbitals brings, so the crystal may be unstable against one.", "The crystal's relaxation began in space group Pnn2 with 56 atoms in the primitive cell, and ended within 0.03 Å of the higher symmetry of space group Pnnm.", "Through its 4 to 6 O, each Ag shares edges with 0 to 4 Ag and 0 to 6 W, and corners with 4 to 8 Ag (Ag–O–Ag 72 to 141°) and 2 to 5 W. Through its 6 O, W1 shares edges with 2 Ag and 3 W, and corners with 8 Ag. Through its 6 O, W2 shares edges with 4 Ag and 2 W, and corners with 8 Ag.", "No moments survive from a start with parallel spins.", "The band gap is indirect, from a point near k = (0, 0.26, 0) to the zone-boundary point k = (0, 0.5, 0). At their nearest, the two edges' k-points lie 0.15 Å⁻¹ apart. The least direct gap lies at a point near k = (0, 0.39, 0). Here k is in the reciprocal axes of the conventional cell."]}, "run_times": {"relaxation_and_ground_state": ["The learned potential PET-MAD, first guess at the structure, which DFT may not use (56 atoms): 23 s on 4 vCPUs (Intel Xeon).", "Our DFT code, r²SCAN single point, 2 runs (56 atoms, 12 k-points, spin-polarised): 23 to 34 s each on 16 vCPUs (AMD EPYC).", "Our DFT code, r²SCAN single point (56 atoms, 8 k-points): 43 s on 4 vCPUs (Intel Xeon).", "Our DFT code, r²SCAN relaxation, 4 runs (56 atoms): from 31 s (8 k-points, 2 steps) to 92 s (12 k-points, 9 steps) on 16 vCPUs, summing to 3.7 min.", "Our DFT code, r²SCAN single point with band energies, 4 runs (56 atoms, 12 k-points): from 16 s (bands at 17 k-points) to 57 s (bands at 40 k-points) on 16 vCPUs, summing to 2.2 min.", "Our DFT code, r²SCAN+SOC single point with band energies (56 atoms, 8 k-points, bands at 14 k-points): 2.5 min on 16 vCPUs (Intel Xeon).", "Together these used 2.6 vCPU-hours."]}}